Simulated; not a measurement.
{"formula": "Y4Fe3Ga16", "space_group": "P4/mmm", "property": "relaxed structure and formation energy", "method": {"name": "r²SCAN", "program": "dft", "known_error": "On magnetic metals in our tests, it missed measured formation enthalpies by 0.08 eV per atom and volumes by 2% on average. Its competing phases and elements may have used any of our builds. Put on one zero, their energies agreed within 0.13 meV per atom in nine of ten, but about one magnetic run in fifty ended in another state."}, "notes": ["A learned potential took the relaxation's first steps, and DFT finished it. No distortion of lower symmetry was looked for, except any that an order of spins or orbitals brings, so the crystal may be unstable against one.", "The hull is built from a list of measured and predicted phases of these elements, in the same method. Most of those were relaxed by a learned potential and then loosely by DFT, which in a few left the potential's cell as it was.", "In our tests the cohesive energies of 22 transition metals missed by 0.4 eV per atom on average, and a compound carries its elements' errors in proportion.", "The states at the Fermi level are averaged over about 0.1 eV.", "A label such as Fe1 counts that element's sites, in the structure's order.", "The formation energy is relative to hcp Y (ferromagnetic in r²SCAN, unlike the real metal; the moments lower that metal by about 40 meV per Y atom), ferromagnetic bcc Fe and α-Ga.", "Our list of phases has no other structure of this formula, so none was compared.", "r²SCAN puts the magnetic metals Cr, Fe and Co too low in energy beside many of their compounds, so one that has been made can seem unstable, most of all where that element is among its competing phases. In our tests, the formation energies of CoSb, Co₂P, Zr₂Co, HfCo₂, FeGe, FeSi and Cr₃Si lay about 0.1 to 0.2 eV per atom above measured ones, but those of Pt's alloys with Cr or Fe (CrPt₃, FePt, FePt₃ and Fe₃Pt) lay about as far below.", "r²SCAN can give a metal moments that are too large, or that the real one lacks, and can choose the wrong order."], "caution": "Some of these results are doubtful; see the notes after them.", "values": {"formation_energy_eV_per_atom": -0.443, "energy_above_hull_meV_per_atom": 10, "cohesive_energy_eV_per_atom": 3.74, "band_gap_eV": 0.0, "states_at_fermi_level_per_eV_per_atom": 0.31, "unenhanced_sommerfeld_coefficient_mJ_per_K2_per_mol_of_atoms": 0.72, "density_g_per_cm3": 6.73, "volume_Å3_per_atom": 17.57, "magnetic_order": "antiferromagnetic", "kind_of_order_is_decided_in_this_method": true, "net_moment_μB_per_formula_unit": 0.0, "dimensions_of_bonding": 3, "is_polar": false, "nearest_neighbours_Å": {"Fe–Ga": 2.42, "Ga–Ga": 2.59, "Y–Ga": 3.01}, "neighbours": {"Y": "12 Ga (2 at 3.01, 4 at 3.02 and 6 at 3.03 Å)", "Fe1": "6 Ga (4 at 2.42 and 2 at 2.46 Å) [octahedron]", "Fe2": "8 Ga at 2.49 Å [cube]", "Ga1 and Ga3": "1 Fe at 2.42 to 2.46 Å, 4 Ga at 2.60 to 2.85 Å and 4 Y at 3.03 Å", "Ga2": "8 Ga (4 at 2.85 and 4 at 3.00 Å) and 4 Y at 3.01 Å [cuboctahedron]", "Ga4": "2 Fe at 2.49 Å, 7 Ga at 2.59 to 3.03 Å and 2 Y at 3.02 Å"}, "shortest_distances_of_other_pairs_Å": {"Y–Fe": 3.43}, "lowest_mixture_of_other_formulas": [{"formula": "YGa2", "space_group": "P6/mmm", "share_of_atoms": 0.509, "formation_energy_eV_per_atom": -0.773, "structure_is_from": "the Materials Project"}, {"formula": "FeGa3", "space_group": "P4_2/mnm", "share_of_atoms": 0.435, "formation_energy_eV_per_atom": -0.103, "structure_is_from": "the Materials Project"}, {"formula": "YFe5Ga7", "space_group": "Imm2", "share_of_atoms": 0.057, "formation_energy_eV_per_atom": -0.271, "structure_is_from": "Alexandria"}], "energy_above_that_mixture_meV_per_atom": 10}, "structure": {"cell": {"a": 6.025, "c": 11.132}, "sites": [["Y", "4i", 0, 0.5, 0.1918], ["Fe", "1a", 0, 0, 0], ["Fe", "2e", 0, 0.5, 0.5], ["Ga", "2g", 0, 0, 0.2208], ["Ga", "2h", 0.5, 0.5, 0.1953], ["Ga", "4j", 0.2841, 0.2841, 0], ["Ga", "8r", 0.2487, 0.2487, 0.3838]], "relaxed_in": "r²SCAN", "before_relaxation": {"source": "a calculated one from the Alexandria database", "space_group": "P4/mmm", "cell": {"a": 6.029, "c": 11.213}, "sites": [["Y", "4i", 0, 0.5, 0.1943], ["Fe", "1a", 0, 0, 0], ["Fe", "2e", 0, 0.5, 0.5], ["Ga", "2g", 0, 0, 0.2161], ["Ga", "2h", 0.5, 0.5, 0.1988], ["Ga", "4j", 0.2811, 0.2811, 0], ["Ga", "8r", 0.2482, 0.2482, 0.3859]]}}, "notes_on_the_results": {"notes": ["The relaxed crystal is itself among the listed phases, one built by analogy with a form of Y₄Co₃Ga₁₆.", "In its magnetic order, a distortion shifts atoms by up to 0.01 Å, which is averaged out in the structure that is given."]}, "run_times": {"relaxation_and_ground_state": ["The learned potential PET-OMat, first guess at the structure, which DFT may not use (23 atoms): 9 s on 4 vCPUs (AMD EPYC).", "r²SCAN single point, 2 runs (23 atoms): 39 s (128 k-points, light settings) and 47 s (32 k-points, spin-polarised) on 4 vCPUs (Intel Xeon).", "r²SCAN single point, 16 runs (spin-polarised): from 12 s (23 atoms, 128 k-points, light settings) to 2.0 min (46 atoms, 64 k-points, light settings) on 16 vCPUs, summing to 12 min.", "r²SCAN relaxation, 3 runs (spin-polarised): from 24 s (23 atoms, 100 k-points, 5 steps) to 54 s (46 atoms, 50 k-points, 4 steps) on 16 vCPUs, summing to 2.1 min.", "r²SCAN single point with band energies (46 atoms, 128 k-points, bands at 40 k-points, spin-polarised): 2.1 min on 16 vCPUs (AMD EPYC).", "Together these used 4.5 vCPU-hours."]}}